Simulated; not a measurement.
{"formula": "In2(BF4)F", "space_group": "Cm", "property": "piezoelectric response", "method": {"name": "r²SCAN+rVV10, from the Berry phases and stresses of strained cells, the Born charges and the vibrations at Γ, at 0 K, with the response to a field in r²SCAN", "program": "dft", "known_error": "In our tests of r²SCAN on three crystals like wurtzite, d₃₃ was 2 to 20% from the measured one, and a soft crystal's coefficients, or those whose electrons' and atoms' parts largely cancel, can be much further off."}, "notes": ["The coefficients are the independent ones of one domain, in Voigt's notation, with x along a and y in the plane of a and b. e is for a held strain, and d for a free crystal. Both change sign in the inverted crystal.", "The remaining notes are on the crystal's structure and ground state.", "The gap of a halide in r²SCAN+rVV10 is typically 25 to 35% too narrow, by our tests."], "caution": "Some of these results are doubtful; see the notes after them.", "values": {"largest_longitudinal_e_C_per_m2": 0.41, "largest_longitudinal_d_pC_per_N": null, "largest_shear_d_pC_per_N": null, "size_of_hydrostatic_d_pC_per_N": 8.6, "largest_longitudinal_g_mV_m_per_N": 150, "largest_thickness_coupling_k2_percent": 3.5, "largest_shear_thickness_coupling_k2_percent": null, "largest_clamped_film_e31f_C_per_m2": 0.53, "largest_harvesting_figure_GPa": 1.7, "e_C_per_m2": {"e11": 0.06, "e12": -0.01, "e13": 0.5, "e15": 0.0, "e24": 0.22, "e26": 0.02, "e31": -0.31, "e32": -0.03, "e33": -0.21, "e35": 0.01}, "d_pC_per_N": null, "elastic_constants_GPa": {"C11": 93.0, "C12": 12.4, "C13": -0.1, "C22": 40.1, "C23": 24.9, "C33": 57.9, "C44": 9.5, "C55": 8.3, "C66": 9.5, "C15": 0.4, "C25": -1.3, "C35": 6.7, "C46": 0.6}}, "structure": {"cell": {"a": 5.496, "b": 8.391, "c": 5.816, "beta": 104.47}, "sites": [["In", "4b", 0, 0.2232, 0], ["B", "2a", 0.3703, 0, 0.4653], ["F", "2a", 0.1222, 0, 0.3071], ["F", "2a", 0.5452, 0, 0.3303], ["F", "2a", 0.9545, 0, 0.8119], ["F", "4b", 0.3922, 0.1382, 0.6023]], "relaxed_in": "r²SCAN+rVV10", "starting_structure": "a calculated one from the Alexandria database"}, "ground_state": {"method": "r²SCAN+rVV10", "program": "dft", "energy_above_hull_meV_per_atom": 38, "magnetic_order": "none"}, "notes_on_the_results": {"notes": ["The longitudinal e is largest in size along (x, y, z) = (−0.57, 0.00, 0.82), at −0.41 C/m². Of that, +0.23 comes from the electrons with the atoms held, and −0.64 from the atoms' shifts.", "A plate's most nearly longitudinal thickness vibration has a coupling k² of up to 3.5%, with the plate's normal along (x, y, z) = (−0.58, 0.00, 0.82). Along it, the static permittivity with the cell held is 15.3, and the stiffness against stretching is 35 GPa. A shear thickness vibration's k² is too unsure to count as a result, since a small error in the forces would change it by more than a quarter.", "In a film that its substrate holds in the plane, the transverse coefficient e₃₁,f, which is the charge on its faces for a stretch in the plane, is up to 0.53 C/m² in size, with the film's normal along (x, y, z) = (−1.00, 0.00, 0.09). With that normal, e₃₁,f is −0.53 C/m² for a stretch along (x, y, z) = (0.09, 0.00, 1.00), against +0.04 for one across that. Of the −0.53, +0.05 comes from the electrons with the atoms held, and −0.58 from the atoms' shifts, to which the vibration at 58 cm⁻¹ (64% F and 28% In, by kinetic energy) gives −0.65. The harvesting figure e₃₁,f²/ε is up to 1.7 GPa, with the normal along (x, y, z) = (0.03, 0.36, 0.93), where e₃₁,f is 0.35 C/m² in size and the film's relative permittivity is 7.7.", "The strain coefficients d are too unsure to count one by one, since together they would change by more than a quarter with C₁₁, C₂₂, … C₆₆ each 1 GPa stiffer and the vibrations stiffer by their likely error. Most of that change comes from the vibrations, the lowest of which is at 33 cm⁻¹. So stiffened, the largest longitudinal d would be 12.9 pC/N and the largest shear coefficient would be 18.7 pC/N. A plate's largest voltage coefficient g is less sensitive, and is 150 mV m/N in size, with the field along (x, y, z) = (−0.30, 0.00, 0.96). The hydrostatic coefficient, which is the polarisation that an equal pressure on all sides gives, is less sensitive, and is 8.6 pC/N in size.", "Those oversensitive figures came out as follows: the shear k² 4.7%, the largest longitudinal d 17.3 pC/N and the largest shear coefficient 25.1 pC/N.", "A run warned that its k-mesh is coarse for the Berry phase, since the states at two neighbouring points overlap by only 0.80. So e and the figures that follow from it may be off, by an amount that we haven't tested."]}, "run_times": {"this_property": ["r²SCAN+rVV10 finite-difference Γ-point phonons with their ground state, 2 runs (8 atoms): 1.8 min (180 k-points) and 4.3 min (648 k-points) on 16 vCPUs (Intel Xeon).", "r²SCAN DFPT permittivity and Born charges with their ground state (8 atoms, 180 k-points, 500-point k-mesh for the density and further k-points of its own for the field's response): 66 s on 16 vCPUs (Intel Xeon).", "r²SCAN+rVV10 single point with Berry-phase polarisation, 5 runs (8 atoms, 294 k-points): 23 to 35 s each on 4 vCPUs (Intel Xeon), summing to 2.2 min.", "r²SCAN+rVV10 single point with Berry-phase polarisation, 4 runs (8 atoms, 294 k-points): 12 to 17 s each on 16 vCPUs (Intel Xeon), summing to 54 s.", "Together these used 2.3 vCPU-hours."]}}